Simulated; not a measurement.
{"formula": "MgZrNi2", "space_group": "Fm-3m", "property": "relaxed structure and formation energy", "method": {"name": "r²SCAN", "program": "dft", "known_error": "On magnetic metals in our tests, it missed measured formation enthalpies by 0.08 eV per atom and volumes by 2% on average. Its competing phases and elements may have used any of our builds. Put on one zero, their energies agreed within 0.13 meV per atom in nine of ten, but about one magnetic run in fifty ended in another state."}, "notes": ["A learned potential took the relaxation's first steps, and DFT finished it. No distortion of lower symmetry was looked for, except any that an order of spins or orbitals brings, so the crystal may be unstable against one.", "The hull is built from a list of measured and predicted phases of these elements, in the same method. Most of those were relaxed by a learned potential and then loosely by DFT, which in a few left the potential's cell as it was.", "In our tests the cohesive energies of 22 transition metals missed by 0.4 eV per atom on average, and a compound carries its elements' errors in proportion.", "The states at the Fermi level are averaged over about 0.1 eV.", "The formation energy is relative to hcp Mg, ω-Zr (lower in r²SCAN than its usual form) and ferromagnetic fcc Ni.", "Our list of phases has no other structure of this formula, so none was compared.", "The relaxed crystal is itself among the listed phases, one from the Materials Project."], "caution": "Some of these results are doubtful; see the notes after them.", "values": {"formation_energy_eV_per_atom": -0.307, "energy_above_hull_meV_per_atom": 39, "cohesive_energy_eV_per_atom": 4.48, "band_gap_eV": 0.0, "states_at_fermi_level_per_eV_per_atom": 0.57, "unenhanced_sommerfeld_coefficient_mJ_per_K2_per_mol_of_atoms": 1.35, "density_g_per_cm3": 6.46, "volume_Å3_per_atom": 14.96, "magnetic_order": "antiferromagnetic", "kind_of_order_is_decided_in_this_method": false, "net_moment_μB_per_formula_unit": 0.0, "dimensions_of_bonding": 3, "is_polar": false, "nearest_neighbours_Å": {"Mg–Ni": 2.69, "Zr–Ni": 2.69}, "neighbours": {"Mg": "8 Ni at 2.69 Å and 6 Zr at 3.10 Å", "Zr": "8 Ni at 2.69 Å and 6 Mg at 3.10 Å", "Ni": "4 Mg at 2.69 Å, 4 Zr at 2.69 Å and 6 Ni at 3.10 Å"}, "lowest_mixture_of_other_formulas": [{"formula": "MgZrNi4", "space_group": "F-43m", "share_of_atoms": 0.5, "formation_energy_eV_per_atom": -0.383, "structure_is_by_analogy": true}, {"formula": "MgZr2Ni2", "space_group": "P4/mbm", "share_of_atoms": 0.417, "formation_energy_eV_per_atom": -0.37, "structure_is_from": "OQMD"}, {"formula": "Mg", "share_of_atoms": 0.083}], "energy_above_that_mixture_meV_per_atom": 39}, "structure": {"cell": {"a": 6.209}, "sites": [["Mg", "4a", 0, 0, 0], ["Zr", "4b", 0.5, 0.5, 0.5], ["Ni", "8c", 0.25, 0.25, 0.25]], "relaxed_in": "r²SCAN", "before_relaxation": {"source": "a calculated one from the Materials Project", "space_group": "Fm-3m", "cell": {"a": 6.205}, "sites": [["Mg", "4a", 0, 0, 0], ["Zr", "4b", 0.5, 0.5, 0.5], ["Ni", "8c", 0.25, 0.25, 0.25]]}}, "notes_on_the_results": {"notes": ["The magnetic order is undecided, since the lowest states are too close to rank with confidence. Only some starts reach its moments, and DFT often gives such a metal moments that the real one lacks, so this one's may not be real."]}, "run_times": {"relaxation_and_ground_state": ["The learned potential PET-OMat, first guess at the structure, which DFT may not use (4 atoms): 10 s on 4 vCPUs (AMD EPYC).", "r²SCAN single point, 15 runs: from 5 s (4 atoms, 8×8×8 k-mesh, light settings) to 14 s (8 atoms, 256 k-points, spin-polarised, light settings) on 4 vCPUs (AMD EPYC), summing to 2.1 min.", "r²SCAN single point (8 atoms, 2,048 k-points, spin-polarised): 25 s on 16 vCPUs (AMD EPYC).", "r²SCAN relaxation, 3 runs (4 atoms): from 6 s (9×9×9 k-mesh, 3 steps) to 12 s (16×16×16 k-mesh, 2 steps) on 4 vCPUs (AMD EPYC), summing to 29 s.", "r²SCAN single point with band energies (8 atoms, 2,048 k-points, bands at 180 k-points, spin-polarised): 27 s on 16 vCPUs (AMD EPYC).", "Together these used 25 vCPU-minutes."]}}